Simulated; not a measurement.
{"series": "Sn on Si in 4H-SiC", "what_changes": "the dopant's concentration, and with it the shape of its ordered array", "about": "These values are gathered from the members' own records, and the series may have further members that aren't given here. A pair of members is compared in the methods that have both. The methods disagree on it if two put it in opposite orders, each by more than any stated margin, and it's otherwise too close to tell if one is within that margin. Signs are counted likewise. A percentage is null where the mean size is within the margin. Agreement between methods doesn't show that they're right.", "quantities": [{"quantity": "free electrons for each dopant, with holes negative", "methods_and_checks": ["Plane-wave PAW calculations in VASP 6.6.1 (our patched build) of ordered supercells with the undoped lattice, on r²SCAN's structures (with rVV10 in a layered host), with no spin–orbit coupling. Our own script unfolds their bands onto the host's."], "members": [{"member": "0.781% of the Si sites (3.8×10²⁰ cm⁻³)", "note": "It takes the site Si 2b, beside 4 C (hexagonal). Another site or form lies close, and the other methods might prefer it.", "r²SCAN": 0.0, "TASK": 0.0, "LAK": 0.0}, {"member": "1.56% of the Si sites (7.6×10²⁰ cm⁻³)", "note": "It takes the site Si 2b, beside 4 C (hexagonal). Another site or form lies close, and the other methods might prefer it.", "HSE06": 0.0, "r²SCAN": 0.0, "TASK": 0.0, "LAK": 0.0}, {"member": "2.08% of the Si sites (1.0×10²¹ cm⁻³)", "note": "It takes the site Si 2b, beside 4 C (hexagonal). Another site or form lies close, and the other methods might prefer it.", "HSE06": 0.0, "r²SCAN": 0.0, "TASK": 0.0, "LAK": 0.0}, {"member": "2.78% of the Si sites (1.3×10²¹ cm⁻³)", "note": "It takes the site Si 2b, beside 4 C (hexagonal). Another site or form lies close, and the other methods might prefer it.", "HSE06": 0.0, "r²SCAN": 0.0, "TASK": 0.0, "LAK": 0.0}, {"member": "6.25% of the Si sites (3.0×10²¹ cm⁻³)", "note": "It takes the site Si 2b, beside 4 C (hexagonal). Another site or form lies close, and the other methods might prefer it. In HSE06, r²SCAN, TASK and LAK other states lie between the host's edges, so the cell's own gap is narrower.", "HSE06": 0.0, "r²SCAN": 0.0, "TASK": 0.0, "LAK": 0.0}], "agreement": {"margin": 0.15, "all methods": {"on_each_member's_sign": {"agree": 0, "disagree": 0, "too_close_to_tell": 5}, "on_each_pair's_order": {"agree": 0, "disagree": 0, "too_close_to_tell": 10}}, "TASK against r²SCAN": {"on_each_member's_sign": {"agree": 0, "disagree": 0, "too_close_to_tell": 5}, "on_each_pair's_order": {"agree": 0, "disagree": 0, "too_close_to_tell": 10}, "mean_difference": 0.0, "mean_absolute_difference_as_percent_of_the_mean_size": null, "mean_absolute_difference_in_changes_between_members_as_percent_of_their_mean_size": null}, "LAK against r²SCAN": {"on_each_member's_sign": {"agree": 0, "disagree": 0, "too_close_to_tell": 5}, "on_each_pair's_order": {"agree": 0, "disagree": 0, "too_close_to_tell": 10}, "mean_difference": 0.0, "mean_absolute_difference_as_percent_of_the_mean_size": null, "mean_absolute_difference_in_changes_between_members_as_percent_of_their_mean_size": null}, "HSE06 against r²SCAN": {"on_each_member's_sign": {"agree": 0, "disagree": 0, "too_close_to_tell": 4}, "on_each_pair's_order": {"agree": 0, "disagree": 0, "too_close_to_tell": 6}, "mean_difference": 0.0, "mean_absolute_difference_as_percent_of_the_mean_size": null, "mean_absolute_difference_in_changes_between_members_as_percent_of_their_mean_size": null}}}, {"quantity": "the gap between the cell's own filled and empty bands, at the undoped lattice, in eV", "methods_and_checks": ["Plane-wave PAW calculations in VASP 6.6.1 (our patched build) of ordered supercells with the undoped lattice, on r²SCAN's structures (with rVV10 in a layered host), with no spin–orbit coupling. Our own script unfolds their bands onto the host's. It's over the k-points that were run, and counts the dopant's own bands. It's negative where they overlap, and isn't given where the carriers are clearly free or a band is partly filled."], "members": [{"member": "0.781% of the Si sites (3.8×10²⁰ cm⁻³)", "note": "It takes the site Si 2b, beside 4 C (hexagonal). Another site or form lies close, and the other methods might prefer it.", "r²SCAN": 2.596, "TASK": 2.945, "LAK": 2.994}, {"member": "1.56% of the Si sites (7.6×10²⁰ cm⁻³)", "note": "It takes the site Si 2b, beside 4 C (hexagonal). Another site or form lies close, and the other methods might prefer it.", "HSE06": 3.116, "r²SCAN": 2.586, "TASK": 2.936, "LAK": 2.981}, {"member": "2.08% of the Si sites (1.0×10²¹ cm⁻³)", "note": "It takes the site Si 2b, beside 4 C (hexagonal). Another site or form lies close, and the other methods might prefer it.", "HSE06": 3.116, "r²SCAN": 2.586, "TASK": 2.937, "LAK": 2.979}, {"member": "2.78% of the Si sites (1.3×10²¹ cm⁻³)", "note": "It takes the site Si 2b, beside 4 C (hexagonal). Another site or form lies close, and the other methods might prefer it.", "HSE06": 3.109, "r²SCAN": 2.579, "TASK": 2.93, "LAK": 2.967}, {"member": "6.25% of the Si sites (3.0×10²¹ cm⁻³)", "note": "It takes the site Si 2b, beside 4 C (hexagonal). Another site or form lies close, and the other methods might prefer it. In HSE06, r²SCAN, TASK and LAK other states lie between the host's edges, so the cell's own gap is narrower.", "HSE06": 2.901, "r²SCAN": 2.376, "TASK": 2.73, "LAK": 2.734}], "agreement": {"margin": 0.01, "all methods": {"on_each_member's_sign": {"agree": 5, "disagree": 0}, "on_each_pair's_order": {"agree": 5, "disagree": 0, "too_close_to_tell": 5}}, "TASK against r²SCAN": {"on_each_member's_sign": {"agree": 5, "disagree": 0}, "on_each_pair's_order": {"agree": 5, "disagree": 0, "too_close_to_tell": 5}, "mean_difference": 0.351, "mean_absolute_difference_as_percent_of_the_mean_size": 13.8, "mean_absolute_difference_in_changes_between_members_as_percent_of_their_mean_size": 2.5}, "LAK against r²SCAN": {"on_each_member's_sign": {"agree": 5, "disagree": 0}, "on_each_pair's_order": {"agree": 5, "disagree": 0, "too_close_to_tell": 5}, "mean_difference": 0.386, "mean_absolute_difference_as_percent_of_the_mean_size": 15.2, "mean_absolute_difference_in_changes_between_members_as_percent_of_their_mean_size": 19.5}, "HSE06 against r²SCAN": {"on_each_member's_sign": {"agree": 4, "disagree": 0}, "on_each_pair's_order": {"agree": 3, "disagree": 0, "too_close_to_tell": 3}, "mean_difference": 0.529, "mean_absolute_difference_as_percent_of_the_mean_size": 20.9, "mean_absolute_difference_in_changes_between_members_as_percent_of_their_mean_size": 2.4}}}, {"quantity": "the change in the gap between the host's band edges, at the undoped lattice, in eV", "methods_and_checks": ["Plane-wave PAW calculations in VASP 6.6.1 (our patched build) of ordered supercells with the undoped lattice, on r²SCAN's structures (with rVV10 in a layered host), with no spin–orbit coupling. Our own script unfolds their bands onto the host's. None of these functionals has the carriers' dynamical screening, which narrows a real doped crystal's gap, and only the hybrid has part of their exchange. The gap's narrowing by carriers missed our check: for Si in β-Ga₂O₃ and Zn in GaAs, HSE06 gave only about 12% of that inferred from measurements, and the meta-GGAs about 5%. For 11 isovalent dopants in tetrahedral hosts and In₂O₃, HSE06's change of gap, with the lattice free, always had the measured sign, and a median error of 0.02 eV, or 18% (15 to 34% in the meta-GGAs). It missed our check on the differences between one host's dopants. The array's shape matters. For 147 dopants in two shapes of cell, scaled to one concentration, r²SCAN's change of gap differed by a median of 0.012 eV (28% of it), and for one in ten by over 0.04 eV, or more than its own size. The edges are the host's own, at Γ and at M, and each is the mean of any states that the dopant splits, at one k-point of the cell. Its own states, a split-off one or another valley may lie further into the gap."], "members": [{"member": "0.781% of the Si sites (3.8×10²⁰ cm⁻³)", "note": "It takes the site Si 2b, beside 4 C (hexagonal). Another site or form lies close, and the other methods might prefer it.", "r²SCAN": 0.0, "TASK": 0.0, "LAK": -0.003}, {"member": "1.56% of the Si sites (7.6×10²⁰ cm⁻³)", "note": "It takes the site Si 2b, beside 4 C (hexagonal). Another site or form lies close, and the other methods might prefer it.", "HSE06": -0.004, "r²SCAN": -0.003, "TASK": -0.003, "LAK": -0.012}, {"member": "2.08% of the Si sites (1.0×10²¹ cm⁻³)", "note": "It takes the site Si 2b, beside 4 C (hexagonal). Another site or form lies close, and the other methods might prefer it.", "HSE06": 0.01, "r²SCAN": 0.011, "TASK": 0.01, "LAK": 0.0}, {"member": "2.78% of the Si sites (1.3×10²¹ cm⁻³)", "note": "It takes the site Si 2b, beside 4 C (hexagonal). Another site or form lies close, and the other methods might prefer it.", "HSE06": -0.014, "r²SCAN": -0.013, "TASK": -0.014, "LAK": -0.03}, {"member": "6.25% of the Si sites (3.0×10²¹ cm⁻³)", "note": "It takes the site Si 2b, beside 4 C (hexagonal). Another site or form lies close, and the other methods might prefer it. In HSE06, r²SCAN, TASK and LAK other states lie between the host's edges, so the cell's own gap is narrower.", "HSE06": -0.064, "r²SCAN": -0.058, "TASK": -0.064, "LAK": -0.113}], "agreement": {"margin": 0.01, "all methods": {"on_each_member's_sign": {"agree": 2, "disagree": 0, "too_close_to_tell": 3}, "on_each_pair's_order": {"agree": 7, "disagree": 0, "too_close_to_tell": 3}}, "TASK against r²SCAN": {"on_each_member's_sign": {"agree": 2, "disagree": 0, "too_close_to_tell": 3}, "on_each_pair's_order": {"agree": 7, "disagree": 0, "too_close_to_tell": 3}, "mean_difference": -0.0016, "mean_absolute_difference_as_percent_of_the_mean_size": 9.4, "mean_absolute_difference_in_changes_between_members_as_percent_of_their_mean_size": 8.6}, "LAK against r²SCAN": {"on_each_member's_sign": {"agree": 2, "disagree": 0, "too_close_to_tell": 3}, "on_each_pair's_order": {"agree": 7, "disagree": 0, "too_close_to_tell": 3}, "mean_difference": -0.019, "mean_absolute_difference_as_percent_of_the_mean_size": 111.8, "mean_absolute_difference_in_changes_between_members_as_percent_of_their_mean_size": 74.2}, "HSE06 against r²SCAN": {"on_each_member's_sign": {"agree": 2, "disagree": 0, "too_close_to_tell": 2}, "on_each_pair's_order": {"agree": 5, "disagree": 0, "too_close_to_tell": 1}, "mean_difference": -0.00225, "mean_absolute_difference_as_percent_of_the_mean_size": 10.6, "mean_absolute_difference_in_changes_between_members_as_percent_of_their_mean_size": 6.9}}}, {"quantity": "the change in the gap once the lattice is free, in eV", "methods_and_checks": ["Plane-wave PAW calculations in VASP 6.6.1 (our patched build) of ordered supercells with the undoped lattice, on r²SCAN's structures (with rVV10 in a layered host), with no spin–orbit coupling. Our own script unfolds their bands onto the host's. None of these functionals has the carriers' dynamical screening, which narrows a real doped crystal's gap, and only the hybrid has part of their exchange. The gap's narrowing by carriers missed our check: for Si in β-Ga₂O₃ and Zn in GaAs, HSE06 gave only about 12% of that inferred from measurements, and the meta-GGAs about 5%. For 11 isovalent dopants in tetrahedral hosts and In₂O₃, HSE06's change of gap, with the lattice free, always had the measured sign, and a median error of 0.02 eV, or 18% (15 to 34% in the meta-GGAs). It missed our check on the differences between one host's dopants. The array's shape matters. For 147 dopants in two shapes of cell, scaled to one concentration, r²SCAN's change of gap differed by a median of 0.012 eV (28% of it), and for one in ten by over 0.04 eV, or more than its own size. The edges are the host's own, at Γ and at M, and each is the mean of any states that the dopant splits, at one k-point of the cell. Its own states, a split-off one or another valley may lie further into the gap. To that is added the undoped host's change of gap, in r²SCAN, under the strain that would free the doped cell."], "members": [{"member": "0.781% of the Si sites (3.8×10²⁰ cm⁻³)", "note": "It takes the site Si 2b, beside 4 C (hexagonal). Another site or form lies close, and the other methods might prefer it.", "r²SCAN": -0.001, "TASK": -0.001, "LAK": -0.005}, {"member": "1.56% of the Si sites (7.6×10²⁰ cm⁻³)", "note": "It takes the site Si 2b, beside 4 C (hexagonal). Another site or form lies close, and the other methods might prefer it.", "HSE06": -0.007, "r²SCAN": -0.006, "TASK": -0.006, "LAK": -0.015}, {"member": "2.08% of the Si sites (1.0×10²¹ cm⁻³)", "note": "It takes the site Si 2b, beside 4 C (hexagonal). Another site or form lies close, and the other methods might prefer it.", "HSE06": 0.006, "r²SCAN": 0.007, "TASK": 0.005, "LAK": -0.004}, {"member": "2.78% of the Si sites (1.3×10²¹ cm⁻³)", "note": "It takes the site Si 2b, beside 4 C (hexagonal). Another site or form lies close, and the other methods might prefer it.", "HSE06": -0.02, "r²SCAN": -0.019, "TASK": -0.02, "LAK": -0.036}, {"member": "6.25% of the Si sites (3.0×10²¹ cm⁻³)", "note": "It takes the site Si 2b, beside 4 C (hexagonal). Another site or form lies close, and the other methods might prefer it. In HSE06, r²SCAN, TASK and LAK other states lie between the host's edges, so the cell's own gap is narrower.", "HSE06": -0.08, "r²SCAN": -0.074, "TASK": -0.08, "LAK": -0.129}], "agreement": {"margin": 0.01, "all methods": {"on_each_member's_sign": {"agree": 2, "disagree": 0, "too_close_to_tell": 3}, "on_each_pair's_order": {"agree": 8, "disagree": 0, "too_close_to_tell": 2}}, "TASK against r²SCAN": {"on_each_member's_sign": {"agree": 2, "disagree": 0, "too_close_to_tell": 3}, "on_each_pair's_order": {"agree": 8, "disagree": 0, "too_close_to_tell": 2}, "mean_difference": -0.0018, "mean_absolute_difference_as_percent_of_the_mean_size": 8.4, "mean_absolute_difference_in_changes_between_members_as_percent_of_their_mean_size": 7.8}, "LAK against r²SCAN": {"on_each_member's_sign": {"agree": 2, "disagree": 0, "too_close_to_tell": 3}, "on_each_pair's_order": {"agree": 8, "disagree": 0, "too_close_to_tell": 2}, "mean_difference": -0.0192, "mean_absolute_difference_as_percent_of_the_mean_size": 89.7, "mean_absolute_difference_in_changes_between_members_as_percent_of_their_mean_size": 61.1}, "HSE06 against r²SCAN": {"on_each_member's_sign": {"agree": 2, "disagree": 0, "too_close_to_tell": 2}, "on_each_pair's_order": {"agree": 6, "disagree": 0}, "mean_difference": -0.00225, "mean_absolute_difference_as_percent_of_the_mean_size": 8.5, "mean_absolute_difference_in_changes_between_members_as_percent_of_their_mean_size": 5.9}}}, {"quantity": "the lattice's mean linear strain over the dopants' density, in Å³", "methods_and_checks": ["r²SCAN in VASP 6.6.1 (our patched build): the stress of an ordered supercell, relaxed at the undoped lattice, over the host's stiffness. Against measured lattices, for 17 dopants in Si, Ge, diamond, GaAs, GaSb and two oxides, the median error in the strain over the dopants' density was 0.25 Å³, or 9%, with every sign right, which passed our check. In those oxides, Nb's in SrTiO₃ was 1% too large, and Sn's in In₂O₃ 37% too small. It has no layered host."], "members": [{"member": "0.781% of the Si sites (3.8×10²⁰ cm⁻³)", "note": "It takes the site Si 2b, beside 4 C (hexagonal). Another site or form lies close, and the other methods might prefer it.", "r²SCAN": 3.26}, {"member": "1.56% of the Si sites (7.6×10²⁰ cm⁻³)", "note": "It takes the site Si 2b, beside 4 C (hexagonal). Another site or form lies close, and the other methods might prefer it.", "r²SCAN": 3.26}, {"member": "2.08% of the Si sites (1.0×10²¹ cm⁻³)", "note": "It takes the site Si 2b, beside 4 C (hexagonal). Another site or form lies close, and the other methods might prefer it.", "r²SCAN": 3.25}, {"member": "2.78% of the Si sites (1.3×10²¹ cm⁻³)", "note": "It takes the site Si 2b, beside 4 C (hexagonal). Another site or form lies close, and the other methods might prefer it.", "r²SCAN": 3.31}, {"member": "6.25% of the Si sites (3.0×10²¹ cm⁻³)", "note": "It takes the site Si 2b, beside 4 C (hexagonal). Another site or form lies close, and the other methods might prefer it. In HSE06, r²SCAN, TASK and LAK other states lie between the host's edges, so the cell's own gap is narrower.", "r²SCAN": 3.44}]}]}